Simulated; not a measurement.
{"formula": "CsLiPaSe3", "space_group": "Cmcm", "property": "Bader charges", "method": {"name": "r²SCAN+rVV10, with Bader's analysis of the density", "program": "our DFT code", "known_error": "In our tests on over 100 crystals, our DFT code's and VASP's mean charges of an element differed by 0.01 e in the median, and by about 0.3 e at most, in perchlorates, where our DFT code's match a calculation with all the electrons."}, "notes": ["Sites are numbered by element in the order of the structure's list, and are given only where an element's atoms differ by 0.05 e or more.", "A Bader charge is not an oxidation state: in a salt it's usually smaller, and in an alloy it also counts how the atoms share the space.", "Our own script averages the atoms' charges, and gives any maximum of the density on a bond between two like atoms of a non-metal or metalloid to those atoms.", "The values leave out spin–orbit coupling.", "The remaining notes are on the crystal's structure and ground state.", "Few compounds of Pa have been made, so a missing competing phase is likelier than usual.", "A partly filled 5f shell has several states in r²SCAN, and a calculation can end in one that is up to 0.1 eV per atom above the lowest, with another gap and another ranking of the magnetic orders.", "r²SCAN puts the filled 5f levels of protactinium too high and the empty ones too low, so the real gap may be much wider than r²SCAN's.", "With spin–orbit coupling a gap in r²SCAN+rVV10 is usually too narrow, so it needn't be nearer the real one than the gap without.", "r²SCAN+rVV10 can choose the wrong magnetic order, or give one to a crystal that really has none."], "caution": "The crystal's structure or ground state is in some doubt; see the notes after the results.", "structure": {"cell": {"a": 4.282, "b": 15.323, "c": 11.085}, "sites": [["Cs", "4c", 0, 0.2606, 0.25], ["Li", "4c", 0, 0.5406, 0.25], ["Pa", "4a", 0, 0, 0], ["Se", "4c", 0, 0.9512, 0.25], ["Se", "8f", 0, 0.3799, 0.5495]], "relaxed_in": "r²SCAN+rVV10", "starting_structure": "a calculated one from the Open Quantum Materials Database"}, "values": {"mean_charges_e": {"Cs": 0.8, "Li": 0.87, "Pa": 2.1, "Se": -1.26}, "charges_of_unlike_sites_e": {"Se1": -1.3, "Se2": -1.23}, "mean_basin_volumes_Å3": {"Cs": 38.0, "Li": 3.6, "Pa": 21.6, "Se": 39.5}}, "ground_state": {"method": "r²SCAN+rVV10", "program": "our DFT code", "energy_above_hull_meV_per_atom": 0, "magnetic_order": "antiferromagnetic"}, "notes_on_the_results": {"notes": ["The remaining notes are on the crystal's structure and ground state.", "The ground state's moments on protactinium are the spins alone, without the orbital moments that spin–orbit coupling brings. The real moments on protactinium, and their order, may be quite different, or they may vanish.", "The ground state's band edges weren't searched for again with spin–orbit coupling, so its gap with that may be too wide."]}, "run_times": {"this_property": ["Our DFT code, r²SCAN+rVV10 single point with Bader charges (24 atoms, 60 k-points, spin-polarised): 2.5 min on 16 vCPUs (Intel Xeon)."]}}